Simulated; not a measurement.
{"formula": "Na2Cu(AsO4)(CO3)", "space_group": "P2_1/m", "property": "orbital make-up of the electronic states", "method": {"name": "r²SCAN, with Löwdin's projections of the states", "program": "our DFT code", "known_error": "In our tests on 61 crystals, our DFT code and VASP agreed within 0.05 eV on a centre and 1 point on a share nine times in ten, but another choice of orbitals often changes a share by 10 to 60% of itself, and typically moves a centre by 0.1 eV, or by 0.3 for an early metal's d and 0.7 for a metal's p."}, "notes": ["Our DFT code projects the states on free atoms' orbitals, made orthogonal by Löwdin's method, and our own script averages over energy, so counts and shares are approximate.", "A shell's centre is the mean energy of the middle 80% of its filled states, over all its element's atoms, and its marks are the means around their 10% and 90% points. Its count includes its share of the bonds, so a formally empty shell has one too.", "What a shell has below the lowest energy that is counted, as in the 2s bands of N, O and F, is left out, so its count can be short.", "Energies are from the valence-band top, and states are counted down to −12 eV, or −17 for As 4s. A shell may have gaps between its marks, so its centre is a mean and needn't be a level. Weight in a distant band can pull a mark far out, and the centre too.", "The shares of the highest filled and the lowest empty state are means over any states that are degenerate with them. Those within 0.3 eV can differ, since a flatter band nearby can outweigh that state.", "The rest of the states lies in shells that aren't named, such as most elements' outer s, or in no orbital, as between the atoms. Most metals' empty p shells aren't projected on, so their neighbours' counts and shares take in part of that weight.", "The remaining notes are on the crystal's structure and ground state.", "r²SCAN can choose the wrong magnetic order, or give one to a crystal that really has none."], "caution": "The crystal's structure or ground state is in some doubt; see the notes after the results.", "values": {"filled_shells": {"Cu 3d": {"electrons_per_atom": 9.0, "centre_eV": -2.91, "lower_mark_eV": -5.1, "upper_mark_eV": -1.0}, "C 2p": {"electrons_per_atom": 1.3, "centre_eV": -5.78, "lower_mark_eV": -6.5, "upper_mark_eV": -4.3}, "As 4s": {"electrons_per_atom": 0.5, "centre_eV": -8.48, "lower_mark_eV": -8.8, "upper_mark_eV": -6.0}, "As 4p": {"electrons_per_atom": 1.2, "centre_eV": -4.57, "lower_mark_eV": -5.8, "upper_mark_eV": -2.2}, "O 2p": {"electrons_per_atom": 4.9, "centre_eV": -2.65, "lower_mark_eV": -6.5, "upper_mark_eV": -0.6}}, "shares_within_0.3_eV_of_the_valence_band_top_percent": {"O 2p": 84, "Cu 3d": 14, "the rest": 2}, "shares_within_0.3_eV_of_the_conduction_band_bottom_percent": {"O 2p": 51, "Cu 3d": 44, "As 4p": 1, "the rest": 4}, "shares_of_the_highest_filled_state_percent": {"O 2p": 84, "Cu 3d": 15, "the rest": 2}, "shares_of_the_lowest_empty_state_percent": {"O 2p": 47, "Cu 3d": 47, "As 4p": 2, "the rest": 4}}, "structure": {"cell": {"a": 5.198, "b": 6.554, "c": 8.989, "beta": 91.4}, "sites": [["Na", "4f", 0.2348, 0.0063, 0.2675], ["Cu", "2e", 0.2118, 0.25, 0.8474], ["C", "2e", 0.2797, 0.25, 0.5773], ["As", "2e", 0.7085, 0.25, 0.0751], ["O", "2e", 0.0539, 0.25, 0.6348], ["O", "2e", 0.3156, 0.25, 0.4411], ["O", "2e", 0.3817, 0.25, 0.0495], ["O", "2e", 0.4663, 0.25, 0.6762], ["O", "2e", 0.8438, 0.25, 0.9071], ["O", "4f", 0.2005, 0.5479, 0.8199]], "relaxed_in": "r²SCAN", "starting_structure": "a calculated one from the Materials Project"}, "ground_state": {"method": "r²SCAN", "program": "our DFT code", "energy_above_hull_meV_per_atom": 5, "magnetic_order": "antiferromagnetic"}, "notes_on_the_results": {"notes": ["The remaining notes are on the crystal's structure and ground state.", "Without a U, the gap in r²SCAN of a compound with moments on an open d shell can be several times too narrow."]}, "run_times": {"this_property": ["Our DFT code, r²SCAN single point with density of states (48 atoms, 45 k-points, 385-point k-mesh for the density of states, spin-polarised): 7.1 min on 16 vCPUs (Intel Xeon)."]}}